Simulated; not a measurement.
{"title": "A matched pair for the selective deposition of Ru: Ru(tmm)(CO)₃, with Hacac as the inhibitor, on Ru(0001) and on hydroxylated Si₃N₄", "precursor": "Ru(tmm)(CO)₃ [tricarbonyl(trimethylenemethane)ruthenium]", "inhibitor": "Hacac [acetylacetone (enol)]", "co-reactant": "H₂ [hydrogen]", "series": ["Selective deposition: Ru(tmm)(CO)₃ [tricarbonyl(trimethylenemethane)ruthenium], after each inhibitor, on two surfaces. The first is bare Ru(0001), and the second is β-Si₃N₄(0001) with 6.0 OH and 6.0 NH per nm²", "Selective deposition: Ru(tmm)(CO)₃ [tricarbonyl(trimethylenemethane)ruthenium], after Hacac [acetylacetone (enol)], on two surfaces. The first is bare Ru(0001), and the second is each member in turn"], "method": "Plane-wave PAW DFT, on periodic slabs. Learned potentials quenched any glass and proposed the poses and paths, and r²SCAN+rVV10 refined the lowest, so it gives the structures, bond lengths and charges. The other functionals' energies are single points on those structures, with hybrids only where the slab has a gap. A lower pose or path may exist, and only a few sorts of first reaction were searched. On a layer those were up to three sorts at what is left of the surface, and one attack on the inhibitor.", "known_errors": "Such calculations failed our test of whether they predict a measured selectivity. A kinetic rule, which we fixed beforehand, turned their energies into a call of growth on one surface, on the other, or with no selectivity. It was right for 22 of 50 published cases (44%), where always saying “no selectivity” is right for 25. Of the 25 selective cases it got 6 and had 3 backwards, and it called 9 of the other 25 selective. Where all the functionals agreed it was right for 19 of 38. On 24 further cases it got 11, as does that same guess. This tests the slabs, the energies and that rule together, and says nothing of any one energy's accuracy. The simpler comparisons of rates that are given here weren't tested themselves, and neither they nor the methods' agreement should be read as a forecast of whether or where a film grows. Each surface is one small, ideal patch, which is taken to stay as it is. A rate is that of the most reactive site that was found, however scarce, so a face with few such sites can seem as reactive as one with many. Steps, grain boundaries, dirt, later reactions, the precursor's decomposition in the gas and the growth of nuclei are left out, so a ratio of first steps' rates isn't a film's selectivity. This method's transition states missed our check against measurements: r²SCAN+rVV10 put 18 of 19, mostly of small molecules on silicon and metals, lower against the gas than experiments do, and was off by 0.38 eV on average (76% of their mean size, or 3.7 decades in a rate at 250 °C), and rev-vdW-DF2 by 0.30 eV (59%). A second check judged r²SCAN+rVV10's mean errors by pass marks that we fixed beforehand. Its measurements are mostly of small molecules, and its desorptions mostly of weakly bound ones, near 200 K. The 55 free-energy barriers to desorption from metals were 22% off, mostly too high, which passes, but is no better than guessing one value for all (rev-vdW-DF2 was 30% off, mostly too low, and misses). Without Au and Ag r²SCAN+rVV10's error is 32%, which would miss. The 31 on bare oxides and graphite were 18% off, which passes (rev-vdW-DF2 was 29% off, and misses). The 20 prefactors of desorption were 1.5 decades off, mostly too high, which only just passes, but is no better than guessing one value for all. The 16 free-energy barriers to a first reaction on metals were 26% off, mostly too low, which misses (rev-vdW-DF2 was 26% off, mostly too low, and misses). The 14 free-energy barriers to a layer's decomposition on metals were 51% off, mostly too high, which misses, and is no better than guessing one value for all (rev-vdW-DF2 was 50% off, and misses). The worst was four times too high, in a perfect layer that left its fragments no free site, and 3 more layers gave no value. The 10 chances that a precursor reacts at a collision were 4.2 decades off, too high in 8, which misses, and is no better than guessing one value for all (rev-vdW-DF2 was 4.0 decades off, too high in 8, and misses). About half of those references are our estimates from the dose that saturates a face, whereas the calculation is for its best site. The 12 chances that H₂ or CH₄ reacts at a collision with a metal were 1.6 decades off, too high in 12, which passes (rev-vdW-DF2 was 1.0 decades off, too high in 10, and passes). The 43 full layers' densities were 27% off, which misses. On metals the outcome was right for 42 of 43 molecules that react on heating, and 18 of 27 that leave whole, which misses. Another 5 of its slowest cases hadn't ended. No rate was checked for a precursor of Mo, Ru or Hf, on a native oxide, or for any precursor on a layer. The hydroxylated Si₃N₄ slab isn't in its lowest form. The values here count from the slab as it was prepared, unless they say otherwise.", "definitions": "Energies are electronic ones, in eV, with no zero-point term. A binding energy, a top and a reaction energy count from the surface and the molecule apart, and are negative where they lie lower. A reaction's top is its highest saddle, or what stands in for one, and its products may lie higher still. Its barrier is that top above the whole molecule's bound state, as it's given. No barrier was searched between that state and the gas or a path's start, so the desorption barrier is taken as the binding's size. A reaction's values are those of the site where its path was followed, and its product may lie lower at another. A table of the fastest reaction's rates takes each method's own fastest at each temperature. But on a layer each reaction's way in from the gas was followed too, and gives the top where it's the harder step. A layer's loss counts from the intact layer, with any co-reactant apart. It's that of one of the better-held molecules, so a weaker one may go sooner, and the last ones later. A method that has no value for it is given r²SCAN+rVV10's in the fates. Those and the uptakes are a freshly dosed layer's, before any co-reactant. A star marks what is bound to the surface, and ·H a molecule or ligand that has taken up a hydrogen.", "rates": {"about": "Rates are by transition-state theory, from each named method's energies on r²SCAN+rVV10's structures, with a value for each temperature. The spread is the range of the methods' logarithms. rev-vdW-DF2 and optB88-vdW are close kin, so their agreement shows little. Gases are ideal, with their translation, rigid rotation, symmetry number and spin. Calculated vibrations are r²SCAN+rVV10's harmonic ones, of the whole molecule and of the surface's light atoms that it engages. A small imaginary one counts as real, and any under 50 cm⁻¹ is raised to that. Estimated vibrations come from a rule of ours, which turns a gas's rigid motions into soft vibrations and is fitted to calculated ones, so their prefactors are only typical ones. On 919 calculated states, most of them outside that fit, it misses the free energy's thermal part by 12% on average (about 13-fold in a rate at 280 °C), and by far more with bulky ligands, so it's shifted to match a like calculated state where there is one. For a bulky precursor that is bonded or reacting on an insulator's layer, that shift instead comes from fits of ours to how tightly its structure is held, made on about 4,000 calculated states. With each face left out in turn, they miss those states' thermal part by 5% on average (about threefold in a rate at 250 °C). They're less sure in the most crowded states, and at a top that is no saddle. On a conductor's layer the same fits are used, and are less sure, since they were made on insulators. They're corrected there by half of their mean miss on the clean face, for that precursor or else for others. Every site is taken to cover 0.2 nm², to match the calculated one, to ignore its neighbours and to trap each molecule that strikes it while it's empty. Desorption follows from that by detailed balance. “At once” marks a constant over kT/h, about 10¹³ s⁻¹, where this theory fails and no spread is given. A reaction's rate is how fast an unreacted site is converted for good, if that were its only reaction. A product can fall back until its by-product leaves, or until a further step uses it up, which is assumed to take a second. Only the time that a site spends unreacted is counted, unless a reaction's note says otherwise, so a rate can exceed that step's. A layer's group that leaves as a molecule counts as lost only once it's in the gas. An H atom that splits off an arriving molecule on a metal is assumed not to return. The rate includes the wait for a molecule, so it can't exceed the collisions, and methods that all reach that limit may still differ on the barrier. Tunnelling, other conformers and a weakly bound molecule's free gliding are left out, so the spread isn't the whole error. These are single steps on an ideal face, and not rates of growth.", "celsius": [150, 250, 350], "pressures_Pa": {"precursor": 10, "inhibitor": 100, "co-reactant": 100}}, "surfaces": {"Ru(0001)": {"is": "bare Ru(0001)", "work_function_eV": {"r²SCAN+rVV10": 5.15}}, "hydroxylated Si₃N₄": {"is": "β-Si₃N₄(0001) with 6.0 OH and 6.0 NH per nm²", "note": "The crystal's own narrow channels run straight through the slab, to its held back. Its lowest empty level lies at its back.", "slab's_band_edges_from_the_vacuum_eV": {"r²SCAN+rVV10": {"highest_filled": -6.61, "lowest_empty": -1.92}, "HSE06-D3(BJ)": {"highest_filled": -7.25, "lowest_empty": -2.17}}}}, "precursor_on_the_clean_surfaces": {"Ru(0001)": {"cell": "1.01 nm², 64 atoms before the gas, 3×3 k-points and 540 eV", "doubts": ["Some of these results are doubtful; see the notes after them."], "whole_molecule": {"held_by": "10 bonds between its C and the face's Ru, 3 bonds between its Ru and the face's Ru and 1 bond between its O and the face's Ru", "shortest_distances_Å": {"its C to the face's Ru": 2.0, "its Ru to the face's Ru": 2.66, "its O to the face's Ru": 2.19}, "its_most_stretched_bond": "Ru–C, by 61%", "bader_charge_of_the_bound_molecule_e": -1.39, "binding_energy_eV": {"r²SCAN+rVV10": -4.17, "rev-vdW-DF2": -3.54, "optB88-vdW": -3.2, "spread": "0.97 eV (23%)"}, "vibrations": "calculated", "desorption": {"log10_prefactor_per_second_at_250_C": 18.9, "log10_rate_constant_per_second": {"r²SCAN+rVV10": [-32.3, -22.5, -15.8], "rev-vdW-DF2": [-24.7, -16.3, -10.7], "optB88-vdW": [-20.7, -13.1, -8.0], "spread": [11.6, 9.4, 7.8]}}}, "fastest_reaction_by_r²SCAN+rVV10_at_250_C": {"equation": "Ru(tmm)(CO)₃ → C₇H₅O₃Ru* + H*, by C–H scission", "doubts": ["Its top is the highest structure on the lowest way through all that DFT's search calculated, and may be no true saddle.", "Some of these results are doubtful; see the notes after them."], "sort": "scission of one of its C–H bonds", "lengths_at_its_top_Å": {"C–H, parting": 1.57}, "bader_charge_of_the_gas's_atoms_at_its_end_e": -1.74, "reaction_energy_eV": {"r²SCAN+rVV10": -4.55, "rev-vdW-DF2": -3.88, "optB88-vdW": -3.49, "spread": "1.06 eV (23%)"}, "vibrations": "calculated", "log10_prefactor_per_second_at_250_C": 13.1, "notes_on_the_results": {"doubts": ["An approximate top stands in for its transition state, so its rate is rough."]}}, "other_reactions": [{"equation": "Ru(tmm)(CO)₃ → Ru(tmm)(CO)₂* + CO*", "doubts": ["Some of these results are doubtful; see the notes after them."], "r²SCAN+rVV10": {"reaction_energy_eV": -4.26}, "notes_on_the_results": {"doubts": ["At 250 °C its product mostly falls back.", "Its top has no imaginary vibration among the atoms that were moved, so it's very flat, or needs more of the face to move.", "Its reaction energy is that of a lower form of the product, to which no way was calculated."]}}], "notes_on_the_results": {"doubts": ["The bound molecule has a bond far longer than in the gas (Ru–C, by 61%), so it's only loosely called whole. Its binding, and the barriers that count from it, are those of a molecule that has already opened or partly come apart."]}}, "hydroxylated Si₃N₄": {"cell": "1.50 nm², 150 atoms before the gas, 1×1 k-points and 540 eV", "whole_molecule": {"held_by": "no bond or hydrogen bond, going by distances", "shortest_distances_Å": {"its O to the face's H": 2.45}, "bader_charge_of_the_bound_molecule_e": -0.01, "binding_energy_eV": {"r²SCAN+rVV10": -0.66, "rev-vdW-DF2": -0.5, "optB88-vdW": -0.7, "HSE06-D3(BJ)": -0.64, "ωB97M-V": -0.71, "spread": "0.21 eV (32%)"}, "vibrations": "calculated", "desorption": {"log10_prefactor_per_second_at_250_C": 17.3, "log10_rate_constant_per_second": {"r²SCAN+rVV10": [10.7, 12.0, 12.8], "rev-vdW-DF2": [12.6, "at once", "at once"], "optB88-vdW": [10.2, 11.6, 12.5], "HSE06-D3(BJ)": [11.0, 12.2, 13.0], "ωB97M-V": [10.2, 11.6, 12.5], "spread": [2.4, null, null]}}}, "fastest_reaction_by_r²SCAN+rVV10_at_250_C": {"equation": "O–H* + Ru(tmm)(CO)₃ → O–Ru(CO)₃(tmm·H)*", "doubts": ["Some of these results are doubtful; see the notes after them."], "sort": "addition of the face's O–H to its tmm ligand and its Ru", "lengths_at_its_top_Å": {"O–H, parting": 1.52, "H–C, forming": 1.27, "Ru–O, forming": 3.11}, "bader_charge_of_the_gas's_atoms_at_its_end_e": 0.7, "reaction_energy_eV": {"r²SCAN+rVV10": -0.9, "rev-vdW-DF2": -0.72, "optB88-vdW": -1.0, "HSE06-D3(BJ)": -0.86, "ωB97M-V": -0.98, "spread": "0.28 eV (31%)"}, "vibrations": "calculated", "log10_prefactor_per_second_at_250_C": 12.6, "notes_on_the_results": {"doubts": ["A path with a saddle 0.35 eV lower was passed over, for its poorer product or its other stages.", "Its reaction energy is that of a lower form of the product, to which no way was calculated."]}}, "other_reactions": [{"equation": "Ru(tmm)(CO)₃ → Ru(tmm)(CO)₂* + CO", "r²SCAN+rVV10": {"reaction_energy_with_the_by_product_in_the_gas_eV": 0.86}}]}}, "inhibitor_on_the_clean_surfaces": {"Ru(0001)": {"cell": "1.01 nm², 64 atoms before the gas, 3×3 k-points and 540 eV", "whole_molecule": {"held_by": "4 bonds between its C and the face's Ru, 2 bonds between its O and the face's Ru and 1 bond between its H and the face's Ru", "shortest_distances_Å": {"its C to the face's Ru": 2.18, "its O to the face's Ru": 2.11, "its H to the face's Ru": 1.83}, "its_most_stretched_bond": "C–H, by 9%", "bader_charge_of_the_bound_molecule_e": -0.6, "binding_energy_eV": {"r²SCAN+rVV10": -2.17, "rev-vdW-DF2": -1.67, "optB88-vdW": -1.52, "spread": "0.65 eV (30%)"}, "vibrations": "calculated", "desorption": {"log10_prefactor_per_second_at_250_C": 20.0, "log10_rate_constant_per_second": {"r²SCAN+rVV10": [-6.1, -1.1, 2.3], "rev-vdW-DF2": [-0.2, 3.7, 6.3], "optB88-vdW": [1.5, 5.1, 7.5], "spread": [7.6, 6.2, 5.2]}}}, "fastest_reaction_by_r²SCAN+rVV10_at_250_C": {"equation": "Hacac → C₅H₇O₂* + H*, by C–H scission", "doubts": ["Some of these results are doubtful; see the notes after them."], "sort": "scission of one of its C–H bonds", "lengths_at_its_top_Å": {"C–H, parting": 1.39}, "bader_charge_of_the_gas's_atoms_at_its_end_e": -1.01, "reaction_energy_eV": {"r²SCAN+rVV10": -3.0, "rev-vdW-DF2": -2.44, "optB88-vdW": -2.28, "spread": "0.72 eV (24%)"}, "vibrations": "calculated", "notes_on_the_results": {"doubts": ["Its reaction energy is that of a lower form of the product, to which no way was calculated."]}}, "other_reactions": [{"equation": "Hacac → acac* + H*, by O–H scission", "doubts": ["Some of these results are doubtful; see the notes after them."], "r²SCAN+rVV10": {"reaction_energy_eV": -2.68}, "notes_on_the_results": {"doubts": ["Its reaction energy is that of a lower form of the product, to which no way was calculated."]}}]}, "hydroxylated Si₃N₄": {"cell": "1.50 nm², 150 atoms before the gas, 1×1 k-points and 540 eV", "whole_molecule": {"held_by": "1 hydrogen bond between its O and the face's H", "shortest_distances_Å": {"its O to the face's H": 1.84}, "bader_charge_of_the_bound_molecule_e": 0.03, "binding_energy_eV": {"r²SCAN+rVV10": -0.8, "rev-vdW-DF2": -0.7, "optB88-vdW": -0.9, "HSE06-D3(BJ)": -0.78, "ωB97M-V": -0.85, "spread": "0.20 eV (25%)"}, "vibrations": "calculated", "desorption": {"log10_prefactor_per_second_at_250_C": 17.1, "log10_rate_constant_per_second": {"r²SCAN+rVV10": [9.0, 10.6, 11.6], "rev-vdW-DF2": [10.2, 11.6, 12.4], "optB88-vdW": [7.9, 9.7, 10.9], "HSE06-D3(BJ)": [10.8, 11.8], "ωB97M-V": [8.4, 10.1, 11.2]}}}, "fastest_reaction_by_r²SCAN+rVV10_at_250_C": {"equation": "OH* + Hacac → acac* + H₂O", "sort": "condensation of its O–H with the face's O–H group", "lengths_at_its_top_Å": {"O–H, parting": 1.79, "Si–O, parting": 1.81, "H–O, forming": 0.98, "Si–O, forming": 1.87}, "reaction_energy_with_the_by_product_in_the_gas_eV": {"r²SCAN+rVV10": 0.16, "rev-vdW-DF2": 0.22, "optB88-vdW": 0.03, "HSE06-D3(BJ)": 0.11, "ωB97M-V": -0.01, "spread": "0.23 eV (144%)"}, "desorption_barrier_of_the_by_product_eV": {"r²SCAN+rVV10": 0.48, "rev-vdW-DF2": 0.37, "optB88-vdW": 0.43, "HSE06-D3(BJ)": 0.38, "ωB97M-V": 0.45, "spread": "0.11 eV (23%)"}, "vibrations": "calculated", "log10_prefactor_per_second_at_250_C": 11.5}, "other_reactions": [{"equation": "Hacac → acac* + H*, by O–H scission, opening one of the face's Si–N bonds", "r²SCAN+rVV10": {"reaction_energy_eV": 0.74}, "notes_on_the_results": {"doubts": ["At 250 °C its product mostly falls back."]}}]}}, "inhibitor_layers": {"Ru(0001)": {"form": "a layer of C₅H₇O₂ from Hacac, held by C–Ru and O–Ru bonds (Hacac → C₅H₇O₂* + ½ H₂)", "molecules_in_the_cell": 4, "molecules_per_nm2": 2.5, "height_Å": 4.5, "bonds_to_the_face": {"C–Ru": {"for_each_molecule": 3.0, "mean_Å": 2.25}, "O–Ru": {"for_each_molecule": 1.8, "mean_Å": 2.17}}, "share_of_the_face_hidden_from_above": 0.89, "widest_opening_from_above_Å": 1.5, "widest_opening_with_one_missing_Å": 3.9, "energy_of_adding_the_first_eV": {"r²SCAN+rVV10": -2.35, "rev-vdW-DF2": -1.91, "optB88-vdW": -1.8, "spread": "0.55 eV (23%)"}}, "hydroxylated Si₃N₄": {"no_layer": "No layer was built, since by r²SCAN+rVV10 the whole molecule leaves within a second even at 100 °C, and no reaction that was found would leave a lasting product within an hour at 1 kPa and up to 400 °C."}}, "precursor_on_a_full_layer": {"Ru(0001)": {"cell": "1.57 nm², with 156 atoms in the slab and its layer, 2×2 k-points and a cutoff of 540 eV", "whole_molecule": {"held_by": "no bond or hydrogen bond, going by distances", "shortest_distances_Å": {"its O to an inhibitor's H": 2.35}, "height_of_its_Ru_above_the_undisturbed_layer's_highest_heavy_atom_Å": 0.3, "bader_charge_of_the_bound_molecule_e": -0.02, "binding_energy_eV": {"r²SCAN+rVV10": -0.61, "rev-vdW-DF2": -0.47, "optB88-vdW": -0.69, "spread": "0.22 eV (36%)"}, "vibrations": "estimated", "desorption": {"log10_prefactor_per_second_at_250_C": 17.6, "log10_rate_constant_per_second": {"r²SCAN+rVV10": [11.6, 12.8, "at once"], "rev-vdW-DF2": ["at once", "at once", "at once"], "optB88-vdW": [10.7, 12.0, 12.9]}}}, "other_reactions": [{"equation": "Ru(tmm)(CO)₃ → C₇H₅O₃Ru* + H*, by C–H scission"}, {"equation": "[C₅H₇O₂]* + Ru(tmm)(CO)₃ → [C₅H₇O₂]Ru(tmm)(CO)₂* + CO, where the inhibitor's group is in square brackets", "r²SCAN+rVV10": {"reaction_energy_with_the_by_product_in_the_gas_eV": 1.05}}]}}, "precursor_on_a_layer_with_one_molecule_missing": {"Ru(0001)": {"cell": "1.57 nm², with 142 atoms in the slab and its layer, 2×2 k-points and a cutoff of 540 eV", "whole_molecule": {"held_by": "no bond or hydrogen bond, going by distances", "shortest_distances_Å": {"its H to the face's Ru": 2.66}, "height_of_its_Ru_above_the_undisturbed_layer's_highest_heavy_atom_Å": 2.5, "bader_charge_of_the_bound_molecule_e": -0.03, "binding_energy_eV": {"r²SCAN+rVV10": -0.8, "rev-vdW-DF2": -0.64, "optB88-vdW": -0.85, "spread": "0.21 eV (26%)"}, "vibrations": "estimated", "desorption": {"log10_prefactor_per_second_at_250_C": 17.6, "log10_rate_constant_per_second": {"r²SCAN+rVV10": [9.4, 11.0, 12.0], "rev-vdW-DF2": [11.3, 12.5, "at once"], "optB88-vdW": [8.7, 10.4, 11.6], "spread": [2.1, null]}}}, "notes_on_the_results": {"doubts": ["The whole precursor binds more strongly once it has entered between the inhibitors, which is listed as a reaction."]}}}, "comparison": {"about": "These are calculated steps on ideal slabs, and no forecast of whether or where a film grows, even where the methods agree. A rule that we built on such steps called 22 of 50 published cases of selective deposition rightly (44%), where always saying “no selectivity” gets 25. What follows comes from the same states as the rates above. The precursor's uptake is how often an empty site gains it for at least a second. Where the bound molecule stays that long, every collision is assumed to count, less any that a calculated saddle before that state turns back. Otherwise it's the collisions times the chance of its likeliest reaction that leaves its central atom there. It has a range where a product can fall back or carry that atom off, or where the whole molecule, if it ignored its neighbours, would fill most sites but leaves within a second, as the further step that uses that state up takes a second or no time. Where r²SCAN+rVV10 has a by-product leave within that second, its calculated exit is the further step, and gives no range. By our own criterion the inhibitor stays where a lone molecule takes the layer's form within 100 s at 100 Pa, and then can't return to the gas within a second. A form that loses an H to a metal, or an acidic one to a bare metallic nitride's N or a metal's adsorbed O (whose hop to the metal is assumed), stays instead unless it's over 0.2 eV uphill in free energy, with that H adsorbed or gone as H₂ at 0.1 Pa, and always where we lack the H's energy. The layer is then taken to be complete, unless heat removes one of its molecules, or takes one over the top of a scission on a metal (other than a β hydrogen's), within a second, which may only thin it, and the precursor then has no rate. Nor has it where a form that wouldn't last crosses such a top, or loses one of two fragments other than H, sooner than it returns to the gas. Otherwise, where no form stays the surface is taken to be clean, though a few molecules may still break there, and where only another form does, whose layer wasn't calculated, the precursor has no rate. A layer is full by our own cut-off on what a further molecule gains, and a missing molecule's site is as it was before the inhibitor came. Further bonds, cross-links and reactions of a molecule's leftover ligands are left out, and only a few sorts of loss were searched. A form that has given off a by-product is assumed not to return, though on a hydroxylated oxide it might, by taking a neighbouring OH's proton.", "the_inhibitor's_fate": {"Ru(0001)": {"note": "These leave out its decomposition, which has no calculated rate.", "r²SCAN+rVV10": ["stays unless it decomposes", "stays unless it decomposes", "stays unless it decomposes"], "rev-vdW-DF2": ["stays unless it decomposes", "stays unless it decomposes", "stays but may not fill its layer"], "optB88-vdW": ["stays unless it decomposes", "stays unless it decomposes", "stays but may not fill its layer"]}, "hydroxylated Si₃N₄": {"r²SCAN+rVV10": ["reacts too slowly to stay", "reacts too slowly to stay", "reacts too slowly to stay"], "rev-vdW-DF2": ["reacts too slowly to stay", "reacts too slowly to stay", "reacts too slowly to stay"], "optB88-vdW": ["reacts too slowly to stay", "reacts too slowly to stay", "reacts too slowly to stay"], "HSE06-D3(BJ)": ["reacts too slowly to stay", "reacts too slowly to stay", "reacts too slowly to stay"], "ωB97M-V": ["reacts too slowly to stay", "reacts too slowly to stay", "reacts too slowly to stay"]}}, "log10_of_the_precursor's_uptake_on_Ru(0001)_over_that_on_hydroxylated Si₃N₄": {"without the inhibitor": {"r²SCAN+rVV10": [14.7, 12.8, 11.8], "rev-vdW-DF2": [14.9, 13.0, "11.6 to 13.1"], "optB88-vdW": [12.8, 11.3, 10.9], "spread": [2.1, 1.7, 2.2]}}, "at_250_C": {"the inhibitor": "By r²SCAN+rVV10, on Ru(0001) the inhibitor stays unless it decomposes, and on hydroxylated Si₃N₄ it reacts too slowly to stay. On Ru(0001) no rate is given for the layer's loss by heat or H₂. The film's own surface is like Ru(0001), so in this model further doses of the inhibitor would fare on the film as they do there.", "without the inhibitor": "By r²SCAN+rVV10, on Ru(0001) the precursor binds by 4.2 eV and stays, and is assumed to be taken up at every collision, which is an upper limit, as any barrier on its way in is left out. On Ru(0001) its bound state already has a bond far longer than in the gas, and so is partly reacted. On hydroxylated Si₃N₄ the precursor is taken up by reacting (O–H* + Ru(tmm)(CO)₃ → O–Ru(CO)₃(tmm·H)*), at about 10^-9 s⁻¹. On hydroxylated Si₃N₄ that reaction may have an easier way than the one that is given, so the rate may be too low. Its calculated uptake is at least tenfold faster on Ru(0001) by all 3 methods."}}, "run_times": {"about": "Measured hours of all the calculations that this pair draws on, most of which other records share. A card is a GPU.", "programs": ["dft", "dft", "PET-MAD-S 1.6.0", "simple-dftd3 1.7"], "r²SCAN+rVV10": {"core_hours": 1520.11}, "rev-vdW-DF2": {"core_hours": 218.05}, "optB88-vdW": {"core_hours": 217.38}, "HSE06-D3(BJ)": {"core_hours": 1.22, "card_hours": 0.09}, "ωB97M-V": {"core_hours": 6.03, "card_hours": 0.2}, "searches, and other runs": {"core_hours": 718.42, "card_hours": 0.3}}}